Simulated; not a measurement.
{"series": "Splitting the dimer of In(vinyl)Z2, in the gas", "what_changes": "the ligand Z", "about": "These values are gathered from the members' own records, and the series may have further members that aren't given here. A pair of members is compared in the methods that have both. The methods disagree on it if two put it in opposite orders, each by more than any stated margin, and it's otherwise too close to tell if one is within that margin. Signs are counted likewise. A percentage is null where the mean size is within the margin. Agreement between methods doesn't show that they're right.", "quantities": [{"quantity": "the reaction's enthalpy at 298 K, in kJ/mol", "methods_and_checks": ["Single points, in Gaussian bases, on PBE0-D3(BJ) structures, with shared vibrational and spin–orbit terms. CCSD(T) is in a triple-zeta basis, with MP2's correction to quadruple zeta. A member may never have been made. The check that follows covers only the members that are marked as within it. On 20 measured enthalpies of splitting dimers (halides of Li, Na, K, Al, Ga, In, Sn and Fe, and Al2Me6), ωB97M-V is off by a mean of 5 kJ/mol (3.1%), and passes the marks that were set beforehand."], "members": [{"member": "InH2(vinyl) (Z = H)", "note": "The dimer is bridged by 2 H.", "ωB97M-V": 81.7, "PBE0-D3(BJ)": 90.2, "r²SCAN-D4": 93.3, "ωB97M(2)": 87.2, "CCSD(T)": 88.7}, {"member": "InMe2(vinyl) (Z = Me)", "note": "The dimer is bridged by 2 vinyl.", "ωB97M-V": 86.3, "PBE0-D3(BJ)": 82.3, "r²SCAN-D4": 87.6, "ωB97M(2)": 87.1, "CCSD(T)": 86.0}, {"member": "In(vinyl)Cl2 (Z = Cl)", "note": "The dimer is bridged by 2 Cl.", "ωB97M-V": 125.2, "PBE0-D3(BJ)": 122.1, "r²SCAN-D4": 125.9, "ωB97M(2)": 126.6, "CCSD(T)": 125.9}], "agreement": {"margin": 4.0, "all methods": {"on_each_member's_sign": {"agree": 3, "disagree": 0}, "on_each_pair's_order": {"agree": 2, "disagree": 1}}, "PBE0-D3(BJ) against ωB97M-V": {"on_each_member's_sign": {"agree": 3, "disagree": 0}, "on_each_pair's_order": {"agree": 2, "disagree": 1}, "mean_difference": 0.467, "mean_absolute_difference_as_percent_of_the_mean_size": 5.3, "mean_absolute_difference_in_changes_between_members_as_percent_of_their_mean_size": 28.7}, "r²SCAN-D4 against ωB97M-V": {"on_each_member's_sign": {"agree": 3, "disagree": 0}, "on_each_pair's_order": {"agree": 2, "disagree": 1}, "mean_difference": 4.53, "mean_absolute_difference_as_percent_of_the_mean_size": 4.6, "mean_absolute_difference_in_changes_between_members_as_percent_of_their_mean_size": 25.1}, "ωB97M(2) against ωB97M-V": {"on_each_member's_sign": {"agree": 3, "disagree": 0}, "on_each_pair's_order": {"agree": 2, "disagree": 0, "too_close_to_tell": 1}, "mean_difference": 2.57, "mean_absolute_difference_as_percent_of_the_mean_size": 2.6, "mean_absolute_difference_in_changes_between_members_as_percent_of_their_mean_size": 10.8}, "CCSD(T) against ωB97M-V": {"on_each_member's_sign": {"agree": 3, "disagree": 0}, "on_each_pair's_order": {"agree": 2, "disagree": 0, "too_close_to_tell": 1}, "mean_difference": 2.47, "mean_absolute_difference_as_percent_of_the_mean_size": 2.7, "mean_absolute_difference_in_changes_between_members_as_percent_of_their_mean_size": 16.8}}}]}